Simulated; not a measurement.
{"series": "Capture at the levels of Cl_C–P_C in 4H-SiC", "what_changes": "the charge", "about": "These values are gathered from the members' own records, and the series may have further members that aren't given here. A pair of members is compared in the methods that have both. The methods disagree on it if two put it in opposite orders, each by more than any stated margin, and it's otherwise too close to tell if one is within that margin. Signs are counted likewise. A percentage is null where the mean size is within the margin. Agreement between methods doesn't show that they're right.", "quantities": [{"quantity": "the level above the valence band, in eV", "methods_and_checks": ["DFT, in supercells of 120 to 224 sites, with the screened hybrid HSE06, r²SCAN with 1/ε∞ of exact exchange (DD-r²SCAN), the middle-range hybrid HISS and plain r²SCAN. Each has its own band edges and its own curves, along the line between the two charges' minima. A small v is a vacancy. HSE06's levels passed their lab check, missing 55 measured ones, mostly in Si, Ge and GaN, by 0.13 eV on average (10% of the gap), while HISS's and r²SCAN's failed it. HSE06's differences within a host missed by 0.14 eV, nearly their own mean size, its only three in oxides were about 0.4 eV too shallow, and no gate oxide or silicon nitride was checked."], "members": [{"member": "(+3/+2)", "note": "It lies on the hexagonal site of C and the quasi-cubic site of C. Its own record has further notes.", "HSE06": 1.71, "DD-r²SCAN": 1.91, "HISS": 2.13, "r²SCAN": 1.3}, {"member": "(+2/+1)", "note": "It lies on the hexagonal site of C and the quasi-cubic site of C. Its own record has further notes.", "HSE06": 2.43, "DD-r²SCAN": 2.51, "HISS": 2.78, "r²SCAN": 1.97}, {"member": "(+1/0)", "note": "It lies on the hexagonal site of C and the quasi-cubic site of C. Its own record has further notes.", "HSE06": 2.51, "DD-r²SCAN": 2.69, "HISS": 2.92, "r²SCAN": 2.09}, {"member": "(0/-1)", "note": "It lies on the hexagonal site of C and the quasi-cubic site of C. Its own record has further notes. It's outside the gap in r²SCAN.", "HSE06": 3.1, "DD-r²SCAN": 3.18, "HISS": 3.48, "r²SCAN": 2.61}], "agreement": {"margin": 0.03, "all methods": {"on_each_member's_sign": {"agree": 4, "disagree": 0}, "on_each_pair's_order": {"agree": 6, "disagree": 0}}, "DD-r²SCAN against HSE06": {"on_each_member's_sign": {"agree": 4, "disagree": 0}, "on_each_pair's_order": {"agree": 6, "disagree": 0}, "mean_difference": 0.135, "mean_absolute_difference_as_percent_of_the_mean_size": 5.5, "mean_absolute_difference_in_changes_between_members_as_percent_of_their_mean_size": 10.8}, "HISS against HSE06": {"on_each_member's_sign": {"agree": 4, "disagree": 0}, "on_each_pair's_order": {"agree": 6, "disagree": 0}, "mean_difference": 0.39, "mean_absolute_difference_as_percent_of_the_mean_size": 16.0, "mean_absolute_difference_in_changes_between_members_as_percent_of_their_mean_size": 5.6}, "r²SCAN against HSE06": {"on_each_member's_sign": {"agree": 4, "disagree": 0}, "on_each_pair's_order": {"agree": 6, "disagree": 0}, "mean_difference": -0.445, "mean_absolute_difference_as_percent_of_the_mean_size": 18.3, "mean_absolute_difference_in_changes_between_members_as_percent_of_their_mean_size": 6.6}}}, {"quantity": "the mean of the two charges' relaxation energies, in eV", "methods_and_checks": ["DFT, in supercells of 120 to 224 sites, with the screened hybrid HSE06, r²SCAN with 1/ε∞ of exact exchange (DD-r²SCAN), the middle-range hybrid HISS and plain r²SCAN. Each has its own band edges and its own curves, along the line between the two charges' minima. A small v is a vacancy. These missed their lab check: 20 in HSE06, mostly in GaN, were too large by 0.17 eV on average (53% of their mean), as an offset and not a factor, though changes within a host were good to 28%."], "members": [{"member": "(+3/+2)", "note": "It lies on the hexagonal site of C and the quasi-cubic site of C. Its own record has further notes.", "HSE06": 0.32, "DD-r²SCAN": 0.36, "HISS": 0.4, "r²SCAN": 0.29}, {"member": "(+2/+1)", "note": "It lies on the hexagonal site of C and the quasi-cubic site of C. Its own record has further notes.", "HSE06": 0.47, "HISS": 0.61, "r²SCAN": 0.44}, {"member": "(+1/0)", "note": "It lies on the hexagonal site of C and the quasi-cubic site of C. Its own record has further notes.", "HSE06": 0.4, "DD-r²SCAN": 0.45, "HISS": 0.5, "r²SCAN": 0.37}, {"member": "(0/-1)", "note": "It lies on the hexagonal site of C and the quasi-cubic site of C. Its own record has further notes. HSE06's, HISS's and r²SCAN's rest on an extended curve.", "HSE06": 0.52, "DD-r²SCAN": 0.61, "HISS": 0.67, "r²SCAN": 0.5}]}, {"quantity": "the classical barrier to capturing an electron, in eV, where the level is in the gap and the curves give one under 2.5", "methods_and_checks": ["DFT, in supercells of 120 to 224 sites, with the screened hybrid HSE06, r²SCAN with 1/ε∞ of exact exchange (DD-r²SCAN), the middle-range hybrid HISS and plain r²SCAN. Each has its own band edges and its own curves, along the line between the two charges' minima. A small v is a vacancy. These missed their lab check: half of 16 in HSE06 were 0.12 to 2.3 eV where the measured activation energy is under 0.09, so a high one doesn't show that the real capture is slow."], "members": [{"member": "(+3/+2)", "note": "It lies on the hexagonal site of C and the quasi-cubic site of C. Its own record has further notes. HSE06's is not found, as the level stops moving."}, {"member": "(+2/+1)", "note": "It lies on the hexagonal site of C and the quasi-cubic site of C. Its own record has further notes. HSE06's is not found, as the level stops moving. In HSE06 the carrier moves to other atoms on the way to the conduction band, and the curves follow it."}, {"member": "(+1/0)", "note": "It lies on the hexagonal site of C and the quasi-cubic site of C. Its own record has further notes.", "r²SCAN": 0.07}, {"member": "(0/-1)", "note": "It lies on the hexagonal site of C and the quasi-cubic site of C. Its own record has further notes. DD-r²SCAN's rests on an extended curve.", "DD-r²SCAN": 0.03, "HISS": 0.08}]}, {"quantity": "the classical barrier to capturing a hole, in eV, where the level is in the gap and the curves give one under 2.5", "methods_and_checks": ["DFT, in supercells of 120 to 224 sites, with the screened hybrid HSE06, r²SCAN with 1/ε∞ of exact exchange (DD-r²SCAN), the middle-range hybrid HISS and plain r²SCAN. Each has its own band edges and its own curves, along the line between the two charges' minima. A small v is a vacancy. These missed their lab check: half of 16 in HSE06 were 0.12 to 2.3 eV where the measured activation energy is under 0.09, so a high one doesn't show that the real capture is slow."], "members": [{"member": "(+3/+2)", "note": "It lies on the hexagonal site of C and the quasi-cubic site of C. Its own record has further notes."}, {"member": "(+2/+1)", "note": "It lies on the hexagonal site of C and the quasi-cubic site of C. Its own record has further notes. HSE06's is over 2.5."}, {"member": "(+1/0)", "note": "It lies on the hexagonal site of C and the quasi-cubic site of C. Its own record has further notes. HSE06's, DD-r²SCAN's and r²SCAN's rest on an extended curve."}, {"member": "(0/-1)", "note": "It lies on the hexagonal site of C and the quasi-cubic site of C. Its own record has further notes. HSE06's is over 2.5."}]}]}